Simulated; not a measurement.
{"formula": "NdIr5", "space_group": "P6/mmm", "property": "Mössbauer parameters", "of": {"nucleus": "193Ir"}, "method": {"name": "r²SCAN", "program": "our DFT code", "known_error": "These runs use's own PAW data, which differ from the ground state's."}, "notes": ["Spin–orbit coupling is left out, which can move the gradients at and beside Ir. In our tests it moved some heavy elements' by next to nothing, and Bi's in Bi₂Se₃ by over half.", "Where the asymmetry is near 1, the signs and Vzz's axis say little.", "The remaining notes are on the crystal's structure and ground state.", "Nd is calculated as trivalent, with its 4f electrons held in the core, so their moment and levels are left out. Its PAW file is pslibrary's, regenerated with an added f projector that was set by agreement with VASP.", "The ground state's values with spin–orbit coupling are our DFT code's without it, plus the changes that VASP finds in r²SCAN, since our DFT code can't add it with our PAW files that hold 4f electrons in the core."], "values": {"sites": {"Ir1": {"isomer_shift_mm_per_s": 0.5, "quadrupole_splitting_mm_per_s": -2.49, "Vzz_1e21_V_per_m2": -16.1, "asymmetry": 0, "Vzz_axis": "along c"}, "Ir2": {"isomer_shift_mm_per_s": 0.96, "quadrupole_splitting_mm_per_s": 2.28, "Vzz_1e21_V_per_m2": 12.8, "asymmetry": 0.99}}, "mean_isomer_shift_mm_per_s": 0.78}, "structure": {"cell": {"a": 5.314, "c": 4.306}, "sites": [["Nd", "1a", 0, 0, 0], ["Ir", "2c", "1/3", "2/3", 0], ["Ir", "3g", 0.5, 0, 0.5]], "relaxed_in": "r²SCAN", "starting_structure": "a measured one from the Crystallography Open Database"}, "ground_state": {"method": "r²SCAN", "program": "our DFT code", "energy_above_hull_meV_per_atom": 91, "magnetic_order_without_4f_moments": "none"}, "notes_on_the_results": {"notes": ["The parameters are for atoms at rest. Velocities are for the γ ray of 73 keV. The splitting has the sign of eQVzz, for the ground level's tabulated quadrupole moment Q of +751 mb (Stone, IAEA, INDC(NDS)-0833, 2021). A site's number counts its element's sites in the structure's order.", "At Ir2 the asymmetry is so near 1 that the quadrupole splitting and Vzz have no sign.", "By Löwdin's projections in our DFT code, Ir1's d orbitals hold 7.96 electrons, and dxy + dx²−y² − (dxz + dyz)/2 − dz² is +0.32, with z along the axis of Vzz; Ir2's d orbitals hold 7.89 electrons, and dxy + dx²−y² − (dxz + dyz)/2 − dz² is −0.32, with z along the axis of Vzz. These counts move charge from anions to cations, so they compare only between sites with like neighbours, and to about 0.03 electron. A positive imbalance makes Vzz more positive, but uneven p orbitals, which aren't counted, often outweigh it.", "The isomer shift is against Ir metal, from the density at the nucleus by a straight line that is fitted to the measured shifts of 7 sites. So few sites make the known error itself unsure, and five of them are complex ions, which we calculated in salts of our own choice. Any hyperfine field from the 4f moments of Nd is left out."]}, "run_times": {"this_property": ["Our DFT code, r²SCAN single point with electric field gradients (6 atoms, 4,864 k-points): 43 s on 4 vCPUs (Intel Xeon).", "Our DFT code, r²SCAN single point with electric field gradients on a coarser k-mesh as a check (6 atoms, 2,160 k-points): 42 s on 4 vCPUs (Intel Xeon).", "Our DFT code, r²SCAN single point (6 atoms, 1,200 k-points): 14 s on 4 vCPUs (AMD EPYC).", "Together these used 6.6 vCPU-minutes."]}}